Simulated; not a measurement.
{"formula": "CsLi6IrO6", "space_group": "R-3m", "property": "Bader charges", "method": {"name": "r²SCAN, with Bader's analysis of the density", "program": "our DFT code", "known_error": "In our tests on over 100 crystals, our DFT code's and VASP's mean charges of an element differed by 0.01 e in the median, and by about 0.3 e at most, in perchlorates, where our DFT code's match a calculation with all the electrons."}, "notes": ["Sites are numbered by element in the order of the structure's list, and are given only where an element's atoms differ by 0.05 e or more.", "A range is over the atoms of one site, which the magnetic order or its distortion makes unlike.", "A Bader charge is not an oxidation state: in a salt it's usually smaller, and in an alloy it also counts how the atoms share the space.", "Our own script averages the atoms' charges, and gives any maximum of the density on a bond between two like atoms of a non-metal or metalloid to those atoms.", "The values leave out spin–orbit coupling.", "The remaining notes are on the crystal's structure and ground state.", "The magnetic orders were compared without spin–orbit coupling, which is strong on Ir, and can change which is lowest.", "r²SCAN can choose the wrong magnetic order, or give one to a crystal that really has none."], "caution": "The crystal's structure or ground state is in some doubt; see the notes after the results.", "structure": {"cell": {"a": 8.298, "c": 7.275}, "sites": [["Cs", "3a", 0, 0, 0], ["Li", "18g", 0.3377, 0, 0.5], ["Ir", "3b", 0, 0, 0.5], ["O", "18h", 0.1172, 0.8828, 0.6513]], "relaxed_in": "r²SCAN", "starting_structure": "a calculated one, made by putting other elements into a structure from the Materials Project or the Crystallography Open Database and relaxing it with the learned potential PET-OMat"}, "values": {"mean_charges_e": {"Cs": 0.75, "Li": 0.88, "Ir": 1.98, "O": -1.34}, "charges_of_unlike_sites_e": {"O": {"from": -1.36, "to": -1.29}}, "mean_basin_volumes_Å3": {"Cs": 26.5, "Li": 2.9, "Ir": 11.8, "O": 14.8}}, "ground_state": {"method": "r²SCAN", "program": "our DFT code", "energy_above_hull_meV_per_atom": 30, "magnetic_order": "antiferromagnetic", "kind_of_order_is_decided_in_this_method": false}, "notes_on_the_results": {"notes": ["The remaining notes are on the crystal's structure and ground state.", "The magnetic order is undecided, since the lowest states are too close to rank with confidence.", "A distortion to a lower symmetry strains the crystal by up to 1.2% and shifts atoms by up to 0.03 Å, which is averaged out in the structure that is given.", "Without a U, the gap in r²SCAN of a compound with moments on an open d shell can be several times too narrow.", "By the formula's charges, its Ir has four 5d electrons, and in an octahedron spin–orbit coupling usually leaves such an ion with no moment (J = 0). So the real crystal may well have no moments on Ir, and no order of them. In our tests K₂OsBr₆ and Ba₂YIrO₆ kept their moments even with the coupling, though both are really non-magnetic (Warzanowski et al., doi:10.1103/PhysRevB.108.125120, 2023; and Hammerath et al., arXiv:1707.06027, 2017)."]}, "run_times": {"this_property": ["Our DFT code, r²SCAN single point with Bader charges (28 atoms, 168 k-points, spin-polarised): 37 s on 16 vCPUs (AMD EPYC)."]}}